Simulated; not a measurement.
{"formula": "Nb6C5O", "space_group": "C2/m", "property": "electric field gradients and quadrupole couplings", "method": {"name": "r²SCAN", "program": "dft", "known_error": "In our tests on 74 crystals, 83 quadrupole couplings of various elements lay typically 10% from the measured ones, and within 25% four times in five, though small ones can be far off."}, "notes": ["The gradients are for atoms at rest. Vzz is the tensor's principal value of largest size. A coupling is the size of eQVzz/h, for the isotope's tabulated quadrupole moment Q (Stone, IAEA, INDC(NDS)-0833, 2021). A site's number counts its element's sites in the structure's order."], "caution": "Some of these results are doubtful; see the notes after them.", "structure": {"cell": {"a": 5.504, "b": 9.553, "c": 5.491, "beta": 109.44}, "sites": [["Nb", "4i", 0.2383, 0, 0.7724], ["Nb", "8j", 0.2343, 0.178, 0.2419], ["C", "2a", 0, 0, 0], ["C", "4g", 0, 0.3371, 0], ["C", "4h", 0, 0.166, 0.5], ["O", "2d", 0, 0.5, 0.5]], "relaxed_in": "r²SCAN", "starting_structure": "a calculated one from the Alexandria database"}, "values": {"sites": {"Nb1": {"Vzz_1e21_V_per_m2": 7.78, "asymmetry": 0.13, "Vzz_axis": "towards a neighbouring C", "isotope": "93Nb", "quadrupole_coupling_size_MHz": 60.2, "highest_NQR_line_MHz": 10.0}, "Nb2": {"Vzz_1e21_V_per_m2": 8.42, "asymmetry": 0.09, "Vzz_axis": "along its bonds to C and O", "isotope": "93Nb", "quadrupole_coupling_size_MHz": 65.2, "highest_NQR_line_MHz": 10.9}, "C1": {"Vzz_1e21_V_per_m2": -1.88, "asymmetry": 0.18}, "C2": {"Vzz_1e21_V_per_m2": 0.93, "asymmetry": 0.03}, "C3": {"Vzz_1e21_V_per_m2": 0.4, "asymmetry": 0.95}, "O": {"Vzz_1e21_V_per_m2": -0.9, "asymmetry": 0.81, "isotope": "17O", "quadrupole_coupling_size_MHz": 0.556, "highest_NQR_line_MHz": 0.152}}}, "ground_state": {"method": "r²SCAN", "program": "dft", "energy_above_hull_meV_per_atom": 38, "magnetic_order": "none"}, "notes_on_the_results": {"notes": ["By Löwdin's projections, Nb1's d orbitals hold 3.90 electrons, and dxy + dx²−y² − (dxz + dyz)/2 − dz² is +0.10, with z along the axis of Vzz; Nb2's d orbitals hold 3.93 electrons, and dxy + dx²−y² − (dxz + dyz)/2 − dz² is +0.13, with z along the axis of Vzz. These counts move charge from anions to cations, so they compare only between sites with like neighbours, and to about 0.03 electron. A positive imbalance makes Vzz more positive, but uneven p orbitals, which aren't counted, often outweigh it.", "At C1, C2, C3 and O, a coarser mesh of k-points may change the gradient by up to a quarter, or by 0.04 × 10²¹ V/m² where it is small.", "Where the asymmetry is near 1, Vzz's sign and axis say little."]}, "run_times": {"this_property": ["r²SCAN single point with electric field gradients, 2 runs (12 atoms): 11 s (9×9×9 k-mesh) and 20 s (1,470 k-points) on 16 vCPUs (AMD EPYC).", "r²SCAN single point (12 atoms, 9×9×9 k-mesh): 12 s on 16 vCPUs (AMD EPYC).", "Together these used 11 vCPU-minutes."]}}